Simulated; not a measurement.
{"formula": "Ca2VPt4Ge3", "space_group": "P-4m2", "property": "Bader charges", "method": {"name": "r²SCAN, with Bader's analysis of the density", "program": "our DFT code", "known_error": "In our tests on over 100 crystals, our DFT code's and VASP's mean charges of an element differed by 0.01 e in the median, and by about 0.3 e at most, in perchlorates, where our DFT code's match a calculation with all the electrons."}, "notes": ["Sites are numbered by element in the order of the structure's list, and are given only where an element's atoms differ by 0.05 e or more.", "A Bader charge is not an oxidation state: in a salt it's usually smaller, and in an alloy it also counts how the atoms share the space.", "Our own script averages the atoms' charges, and gives any maximum of the density on a bond between two like atoms of a non-metal or metalloid to those atoms.", "Electrons between the atoms, as in an electride, count as an atom's unless the density has a maximum there.", "The values leave out spin–orbit coupling.", "The remaining notes are on the crystal's structure and ground state.", "r²SCAN can give a metal moments that are too large, or that the real one lacks, and can choose the wrong order."], "caution": "The crystal's structure or ground state is in some doubt; see the notes after the results.", "values": {"mean_charges_e": {"Ca": 1.44, "V": 1.14, "Pt": -1.16, "Ge": 0.21}, "charges_of_unlike_sites_e": {"Pt1": -0.77, "Pt2": -0.77, "Pt3": -1.56, "Ge1": 0.12, "Ge2": 0.26}, "mean_basin_volumes_Å3": {"Ca": 13.2, "V": 11.6, "Pt": 24.1, "Ge": 16.5}}, "structure": {"cell": {"a": 4.119, "c": 10.834}, "sites": [["Ca", "2g", 0, 0.5, 0.254], ["V", "1a", 0, 0, 0], ["Pt", "1c", 0.5, 0.5, 0.5], ["Pt", "1d", 0, 0, 0.5], ["Pt", "2g", 0, 0.5, 0.8627], ["Ge", "1b", 0.5, 0.5, 0], ["Ge", "2g", 0, 0.5, 0.6383]], "relaxed_in": "r²SCAN", "starting_structure": "a calculated one from the Alexandria database"}, "ground_state": {"method": "r²SCAN", "program": "our DFT code", "energy_above_hull_meV_per_atom": 45, "magnetic_order": "antiferromagnetic"}, "notes_on_the_results": {"notes": ["The remaining notes are on the crystal's structure and ground state.", "A non-collinear magnetic order, of which none was calculated, is likely to be lower.", "In its magnetic order, a distortion strains the crystal by up to 0.3%, which is averaged out in the structure that is given."]}, "run_times": {"this_property": ["Our DFT code, r²SCAN single point with Bader charges (40 atoms, 180 k-points, spin-polarised): 12 min on 16 vCPUs (AMD EPYC)."]}}